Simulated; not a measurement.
{"formula": "C4H2N5O6Rb", "space_group": "Pc", "property": "piezoelectric response", "method": {"name": "r²SCAN+rVV10, from the Berry phases and stresses of strained cells, the Born charges and the vibrations at Γ, at 0 K, with the response to a field in r²SCAN", "program": "dft", "known_error": "In our tests of r²SCAN on three crystals like wurtzite, d₃₃ was 2 to 20% from the measured one, and a soft crystal's coefficients, or those whose electrons' and atoms' parts largely cancel, can be much further off."}, "notes": ["The H nuclei's zero-point motion is left out, and can change the response greatly where a hydrogen bond is short or a group of atoms turns easily.", "The coefficients are the independent ones of one domain, in Voigt's notation, with x along a and y in the plane of a and b. e is for a held strain, and d for a free crystal. Both change sign in the inverted crystal.", "The remaining notes are on the crystal's structure and ground state.", "The gap in r²SCAN+rVV10 is typically 20 to 30% too narrow, by our tests."], "values": {"largest_longitudinal_e_C_per_m2": 0.19, "largest_longitudinal_d_pC_per_N": 10.1, "largest_shear_d_pC_per_N": 19.6, "size_of_hydrostatic_d_pC_per_N": 3.1, "largest_longitudinal_g_mV_m_per_N": 244, "largest_thickness_coupling_k2_percent": 2.7, "largest_shear_thickness_coupling_k2_percent": 6.6, "largest_clamped_film_e31f_C_per_m2": 0.22, "largest_harvesting_figure_GPa": 1.2, "e_C_per_m2": {"e11": 0.02, "e12": -0.03, "e13": -0.17, "e15": -0.03, "e24": 0.15, "e26": -0.04, "e31": 0.03, "e32": 0.12, "e33": 0.05, "e35": -0.03}, "d_pC_per_N": {"d11": 4.1, "d12": -1.5, "d13": -3.7, "d15": -1.3, "d24": 19.3, "d26": -3.3, "d31": -3.2, "d32": 5.5, "d33": 0.7, "d35": -3.9}, "elastic_constants_GPa": {"C11": 27.5, "C12": 22.5, "C13": 14.3, "C22": 34.8, "C23": 18.1, "C33": 51.3, "C44": 7.9, "C55": 10.3, "C66": 20.9, "C15": 4.3, "C25": 3.3, "C35": 8.8, "C46": 1.4}}, "structure": {"cell": {"a": 7.883, "b": 5.096, "c": 12.103, "beta": 119.73}, "sites": [["Rb", "2a", -0.0052, 0.2073, 0.001], ["C", "2a", 0.0474, 0.2539, 0.7171], ["C", "2a", 0.2156, 0.4119, 0.8086], ["C", "2a", 0.4372, 0.3053, 0.384], ["C", "2a", 0.5558, 0.4116, 0.6111], ["O", "2a", 0.0074, 0.0602, 0.7727], ["O", "2a", 0.3358, 0.1239, 0.6045], ["O", "2a", 0.6038, 0.1724, 0.7852], ["O", "2a", 0.7126, 0.2214, 0.1098], ["O", "2a", 0.8026, 0.4062, 0.2933], ["O", "2a", 0.9561, 0.3005, 0.6032], ["N", "2a", 0.2943, 0.375, 0.9324], ["N", "2a", 0.2977, 0.3926, 0.2742], ["N", "2a", 0.4374, 0.4428, 0.4804], ["N", "2a", 0.497, 0.2272, 0.6716], ["N", "2a", 0.6958, 0.4028, 0.1764], ["H", "2a", 0.5379, 0.1476, 0.3992], ["H", "2a", 0.8891, 0.0419, 0.2088]], "relaxed_in": "r²SCAN+rVV10", "starting_structure": "a measured one from the Crystallography Open Database"}, "ground_state": {"method": "r²SCAN+rVV10", "program": "dft", "energy_above_hull_meV_per_atom": 517, "magnetic_order": "none"}, "notes_on_the_results": {"notes": ["The longitudinal e is largest in size along (x, y, z) = (−0.24, 0.74, 0.62), at +0.19 C/m². Of that, +0.01 comes from the electrons with the atoms held, and +0.18 from the atoms' shifts.", "A plate's most nearly longitudinal thickness vibration has a coupling k² of up to 2.7%, with the plate's normal along (x, y, z) = (−0.28, 0.72, 0.64). Along it, the static permittivity with the cell held is 4.3, and the stiffness against stretching is 34 GPa. A shear thickness vibration's k² is up to 6.6%, with the normal along b. Its motion is along (x, y, z) = (−0.10, 0.00, 1.00), with an e of 0.15 C/m² in size and a stiffness at zero field of 7.7 GPa. The static permittivity along that normal is 4.7.", "In a film that its substrate holds in the plane, the transverse coefficient e₃₁,f, which is the charge on its faces for a stretch in the plane, is up to 0.22 C/m² in size, with the film's normal along (x, y, z) = (0.33, 0.89, 0.31). With that normal, e₃₁,f is −0.22 C/m² for a stretch along (x, y, z) = (0.26, −0.40, 0.88), against 0.00 for one across that. Of the −0.22, −0.06 comes from the electrons with the atoms held, and −0.16 from the atoms' shifts, to which the vibration at 1199 cm⁻¹ (31% N, 26% H, 25% C and 19% O, by kinetic energy) gives −0.11. The harvesting figure e₃₁,f²/ε is up to 1.2 GPa, with the normal along (x, y, z) = (0.35, 0.89, 0.30), where the film's relative permittivity is 4.8.", "In size, the largest longitudinal d is 10.1 pC/N, along (x, y, z) = (−0.15, 0.80, 0.58). The largest voltage coefficient g of a plate with electrodes on its faces, which is d over the free crystal's permittivity, both along its normal, is 244 mV m/N, along (x, y, z) = (−0.19, 0.77, 0.61). The largest shear coefficient of any cut is 19.6 pC/N in size, with the field along b, and the shear in a plane that contains the field. The hydrostatic coefficient, which is the polarisation that an equal pressure on all sides gives, is 3.1 pC/N in size."]}, "run_times": {"this_property": ["r²SCAN+rVV10 finite-difference Γ-point phonons with their ground state (36 atoms, 24 k-points): 17 min on 16 vCPUs (Intel Xeon).", "r²SCAN DFPT permittivity and Born charges with their ground state (36 atoms, 24 k-points, further k-points of its own for the field's response): 19 s on 16 vCPUs (Intel Xeon).", "r²SCAN+rVV10 single point with Berry-phase polarisation, 9 runs (36 atoms, 60 k-points): 14 to 38 s each on 16 vCPUs (Intel Xeon), summing to 3.5 min.", "Together these used 5.4 vCPU-hours."]}}